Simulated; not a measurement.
{"material": "amorphous Si₈₆Ge₁₄ oxide", "nominal_atomic_percent": {"Ge": 4.67, "O": 66.67, "Si": 28.67}, "how_its_cells_were_made": "The learned potential PET-MAD-S 1.6 cooled 6 melts of about 100 atoms (starting temperature 4200 to 4500 K) at 92 to 99 K/ps, with its pressure corrected to DFT's, to 45% of their starting temperature, and then to 300 K in a few ps. VASP, in r²SCAN+rVV10 without spin, then relaxed each glass's atoms and volume at 0 K. Springs kept the hot anions from pairing. So fast a quench leaves more disorder than a real glass has, and the composition may really crystallise or unmix.", "cells": 6, "density": {"method": "The volume that VASP's r²SCAN+rVV10 gave after the learned potential's quench.", "known_error": "It was 4% from the measured density (root mean square) in 45 oxide glasses and dense films.", "g_per_cm3": 2.51}, "thermal_conductivity": {"method": "Calculated by the harmonic theory of Allen and Feldman, in r²SCAN+rVV10 without spin, by our plane-wave PAW DFT code. That relaxed each cell's atoms again at its volume, to 0.003 eV/Å, and found its force constants by perturbation theory, at 500 eV and Γ. They were interpolated to 4×4×4 wavevectors, with the long-ranged forces of the Born charges. A mode's diffusivity sums its couplings to the others by the heat flux, and we gave that sum's delta function a Gaussian's standard deviation of 1.4 to 1.5 meV, which is four spacings of the lower half of the modes. The modes have Bose–Einstein statistics, and the structure is frozen at every temperature. Anharmonicity, the long free paths of sound waves, any electrons' heat and a film's interfaces are left out.", "known_error": "It usually reads low, and it failed its check on films. For about 55 bulk oxide glasses at room temperature, it gave a median 0.8 of the measured value, and 0.65 to 1.1 for eight in ten. About a quarter of those were measured as diffusivities, which we multiplied by our own heat capacities. For 19 oxide and nitride films the median was 0.8 too, but that range was 0.5 to 1.6, and it predicted the changes between one laboratory's films no better than assuming none. In–Zn and In–Ga–Zn oxides read 0.45 to 0.75, and no oxide of Hf or Zr could be checked. Other temperatures are nearly unchecked, and the cold values can be much lower still, as Si₃N₄'s was at 100 K.", "numerical_tests": "In tests on three to fourteen oxide cells each, other k-points, a higher cutoff or HSE06 moved the value at 300 K by under 2%. Twice the atoms moved Al₂O₃'s by 2%, and SiO₂'s by −1 ± 8%. VASP's force constants, with our own sum, agreed within 3% in two cells.", "at_300_k_w_per_m_k": 0.858, "its_standard_error_over_the_cells": 0.009, "by_cell_at_300_k_w_per_m_k": {"1": 0.843, "2": 0.885, "3": 0.889, "4": 0.839, "5": 0.837, "6": 0.855}, "thermal_diffusivity_at_300_k_mm2_per_s": 0.504, "by_temperature_w_per_m_k": {"100 K": 0.453, "150 K": 0.615, "200 K": 0.723, "250 K": 0.8, "300 K": 0.858, "400 K": 0.938, "500 K": 0.988, "600 K": 1.02}}, "minimum_thermal_conductivity": {"method": "Cahill and Pohl's formula, for comparison, with the speeds of sound from Voigt's averages of VASP's r²SCAN+rVV10 elastic constants. For those a learned potential proposed how the ions follow a strain.", "known_error": "For about 75 oxides and nitrides, the value at 300 K was a median 1.0 times the measured one, and 0.7 to 1.6 for eight in ten. Such cells' Young's moduli average about a fifth under the measured ones, so the speeds are probably a tenth low.", "longitudinal_and_transverse_speeds_km_per_s": [5.54, 3.28], "at_300_k_w_per_m_k": 0.99, "at_high_temperature_w_per_m_k": 1.1}, "thermodynamics": {"method": "Our harmonic sums over the same r²SCAN+rVV10 modes of our DFT code, at constant volume.", "known_error": "They weren't checked against measurements. They leave out anharmonicity, expansion, the glass transition and the configurational entropy.", "heat_capacity_j_per_g_k": {"100 K": 0.248, "150 K": 0.386, "200 K": 0.501, "250 K": 0.598, "300 K": 0.68, "400 K": 0.805, "500 K": 0.89, "600 K": 0.948}, "vibrational_entropy_at_300_k_j_per_k_and_mole_of_atoms": 14.6, "zero_point_energy_mev_per_atom": 102.0}, "vibrations": {"method": "Our sums over the same harmonic r²SCAN+rVV10 modes and Allen–Feldman diffusivities of our DFT code, with the cells pooled. A participation ratio is 1 where all atoms share a mode's energy equally.", "known_error": "They weren't checked against measurements. In four cells of various glasses, VASP's wavenumbers agreed within about 5 cm⁻¹ (root mean square). So small a cell describes the lowest band poorly, and overstates a localised mode's participation ratio.", "columns": ["per cent of the modes", "their mean diffusivity in mm²/s", "per cent of the conductivity at 300 K", "their mean participation ratio at Γ", "per cent of the infrared intensity at Γ, by the Born charges of every cell"], "by_wavenumber_per_cm": {"0 to 100": [6.5, 0.951, 20.3, 0.47, 0.0], "100 to 200": [11.6, 0.795, 29.0, 0.49, 0.3], "200 to 300": [12.7, 0.564, 21.0, 0.48, 1.5], "300 to 400": [13.1, 0.391, 13.4, 0.47, 4.6], "400 to 500": [11.0, 0.287, 7.3, 0.43, 8.9], "500 to 600": [5.4, 0.217, 2.2, 0.32, 2.6], "600 to 700": [5.7, 0.255, 2.2, 0.31, 3.1], "700 to 800": [6.1, 0.231, 1.7, 0.27, 4.0], "800 to 900": [6.7, 0.145, 1.0, 0.2, 7.5], "900 to 1000": [4.1, 0.062, 0.2, 0.08, 16.1], "1000 to 1100": [8.4, 0.163, 0.8, 0.19, 37.7], "1100 to 1200": [6.8, 0.257, 0.7, 0.22, 10.6], "1200 to 1300": [2.0, 0.22, 0.1, 0.09, 3.1]}}, "dielectric_response": {"method": "Perturbation theory in r²SCAN+rVV10 by our DFT code, on a shifted 2×2×2 mesh, with the ions' part from the harmonic modes at Γ. One soft mode can dominate that part in a cell, so these are medians over every cell.", "known_error": "These weren't themselves checked against measurements. In 356 oxide cells both constants were a median 2% above those of a method in VASP, whose static constant erred by about 25% against measured oxides. That one was 1.6 to 1.8 times too high for five of nine films with much La or Zr, and only 0.4 to 0.6 of the four highest measured constants, those of Nb₂O₅, SrTa₂O₆, LaLuO₃ and a bismuth borate.", "electronic_dielectric_constant": 2.25, "static_dielectric_constant": 4.15, "mean_born_charges_e": {"Ge": 3.2, "O": -1.61, "Si": 3.22}}, "run_times": ["r²SCAN+rVV10 relaxation, perturbation theory with a field and Allen–Feldman sums in our DFT code, 6 runs (99 to 102 atoms): 404 to 535 s each on 16 vCPUs (AMD EPYC)."]}